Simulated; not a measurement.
{"formula": "V8Rh", "space_group": "I4/mmm", "property": "plasma frequency and Fermi velocity", "method": {"name": "r²SCAN", "program": "The DFT code and BoltzTraP2 26.3.1", "known_error": "In our tests on 28 metals, its plasma frequencies missed the measured ones by 13% in the median and were mostly too high, most of all in the magnets Fe and FeSn, at 1.7 and 2.6 times the measured."}, "notes": ["BoltzTraP2 interpolated the bands from 457 irreducible k-points. The sums over the Fermi surface are at 300 K, without spin–orbit coupling. The plasma frequency is Drude's, unscreened. All electrons are taken to have one mean free path λ, which isn't calculated. Correlations that make electrons heavier are left out.", "These are the figures of the magnetic order that is given, and can change much with that order."], "caution": "The crystal's structure or ground state is in some doubt; see the notes after the results.", "structure": {"cell": {"a": 8.923, "c": 2.987}, "sites": [["V", "8h", 0.3307, 0.3307, 0], ["V", "8i", 0.3339, 0, 0], ["Rh", "2a", 0, 0, 0]], "relaxed_in": "r²SCAN", "starting_structure": "a calculated one from the Open Quantum Materials Database"}, "values": {"plasma_frequency_eV": 5.11, "rms_fermi_velocity_1e5_m_per_s": 3.39, "resistivity_times_mean_free_path_1e-16_ohm_m2": 7.22, "lowest_plasma_frequency_eV": 4.34, "highest_plasma_frequency_eV": 6.39, "resistivity_times_mean_free_path_along_best_axis_1e-16_ohm_m2": 4.49, "resistivity_times_mean_free_path_along_worst_axis_1e-16_ohm_m2": 10.4, "spin_polarisation_of_current_percent": 4}, "ground_state": {"method": "r²SCAN", "program": "dft", "energy_above_hull_meV_per_atom": 2, "magnetic_order": "ferromagnetic", "kind_of_order_is_decided_in_this_method": false}, "notes_on_the_results": {"notes": ["The plasma frequency is 4.34 eV in the ab plane and 6.39 along c, with a root mean square of 5.11.", "The resistivity times λ is 10.4 × 10⁻¹⁶ Ω m² in the ab plane and 4.49 along c, with a harmonic mean of 7.22.", "The mean plasma frequency is 3.69 eV for the majority spin and 3.54 eV for the minority spin, which add in squares. In these sums the two spins have 0.51 and 0.65 states per eV and atom, with root-mean-square velocities of 3.69 and 3.13 × 10⁵ m/s. With one relaxation time, the current's spin polarisation is 4%, in favour of the majority spin.", "The remaining notes are on the crystal's structure and ground state.", "The magnetic order is undecided, since the lowest states are too close to rank with confidence. DFT often gives a metal weak moments that the real one lacks, so this one's may not be real."]}, "run_times": {"this_property": ["r²SCAN single point with band energies, 5 runs (9 atoms, 768 k-points, spin-polarised): from 16 s (bands at 78 k-points) to 30 s (bands at 210 k-points) on 16 vCPUs (AMD EPYC), summing to 2.0 min.", "BoltzTraP2, band interpolation and Boltzmann transport, 3 runs (9 atoms): from 9 s (20 bands, 78 irreducible k-points) to 11 s (21 bands, 457 irreducible k-points) on 4 vCPUs (AMD EPYC), summing to 30 s.", "Together these used 33 vCPU-minutes."]}}